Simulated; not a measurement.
{"formula": "Ta2Ni3Pd4", "space_group": "C2/m", "property": "optical response and colour of a metal", "method": {"name": "r²SCAN", "program": "dft", "known_error": "In our tests on 21 metals, its reflectance near 633 nm missed the measured one by 4 percentage points in the median, but by 19 to 28 in copper, TiN and AuAl₂, and in an earlier test by 38 in VN."}, "notes": ["The spectrum is that of independent particles, without local fields or spin–orbit coupling. The free electrons' damping isn't calculated, but taken as 0.1 eV. The transitions between bands are smeared by 0.1 eV, and their lifetimes, which would smooth peaks and dips, are left out.", "A reflectance is a flat surface's at normal incidence, and the colour is that of its mirror reflection in daylight. They and ε are means over polarisations. The film is free-standing and has that mean ε, and the sunlight is AM1.5G. The sphere is far smaller than the wavelength, and a value for a range is a mean over photon energy. The dip is the lowest clear local minimum from 390 to 750 nm, and its place is only rough.", "The lowest plasmon is taken as the first energy at which ε₁ rises through zero with an ε₂ under 2, or under 5 if that zero is sharp."], "values": {"unscreened_plasma_energy_of_free_electrons_eV": 3.26, "least_unscreened_plasma_energy_over_polarisations_eV": 2.79, "polarisation_of_plasmon_and_onset": "in the direction in which the crystal conducts best", "lowest_plasmon_eV": null, "interband_onset_eV": null, "reflectance_percent": {"450 nm": 57, "550 nm": 56, "633 nm": 55, "650 nm": 55}, "permittivity_at_633_nm": {"ε1": 8.7, "ε2": 28}, "dip_in_reflectance": {"wavelength_nm": 630, "reflectance_percent": 55}, "interband_ε2": {"0.5 eV": 60, "0.75 eV": 40, "1 eV": 34, "1.25 eV": 35, "1.5 eV": 29, "2 eV": 28, "3 eV": 24, "5 eV": 8.7}, "colour_CIELAB": {"L*": 80, "a*": -1, "b*": -1, "C*": 1}, "sunlight_absorbed_by_an_opaque_piece_percent": 42, "daylight_through_a_10_nm_film_percent": 15, "width_of_hyperbolic_range_eV": 0.0, "absorption_of_a_small_sphere_in_water_um2_per_um3": {"400 to 700 nm": 9.0, "700 to 1350 nm": 3.9}, "mean_interband_ε2_from_800_to_2500_nm": 37}, "structure": {"cell": {"a": 8.752, "b": 3.769, "c": 8.054, "beta": 110.45}, "sites": [["Ta", "4i", 0.327, 0, 0.7663], ["Ni", "2a", 0, 0, 0], ["Ni", "4i", 0.3305, 0, 0.4462], ["Pd", "4i", 0.0093, 0, 0.3379], ["Pd", "4i", 0.3365, 0, 0.1109]], "relaxed_in": "r²SCAN", "starting_structure": "a calculated one from the Alexandria database"}, "ground_state": {"method": "r²SCAN", "program": "dft", "energy_above_hull_meV_per_atom": 77, "magnetic_order": "none"}, "notes_on_the_results": {"notes": ["The free electrons' plasma energy is 3.26 eV (3.6 nearly perpendicular to the ab plane, 3.3 along b and 2.8 at 9° from a). The plasmon is given for light polarised in the direction in which the crystal conducts best. That polarisation's ε₁ first rises through zero at 0.67 eV, but with an ε₂ of 42 that is too damped to count as a plasmon. That polarisation has no plasmon up to 24 eV.", "For light polarised in the direction in which the crystal conducts best, the ε₂ of the transitions between bands is already over 1 at 0.3 eV, the lowest energy that is looked at, so no onset is given.", "At 633 nm, depending on the polarisation, the reflectance runs from 50 to 58%, a contrast of 8 points.", "The absorption of a small sphere of it in water has no strong, clear peak between 0.5 and 5 eV, but rises to 61 μm² per μm³ by 5 eV. The sphere's plasmon needs ε₁ near −3.5 and a small ε₂.", "From 2.38 eV to 3.40 eV, ε₁ is negative for one polarisation and positive for another, and that is the widest of several such stretches. But to count as hyperbolic it has to be larger in size than ε₂ in both, and no such range is 0.05 eV wide. Within that stretch it comes nearest at 3.03 eV, where ε is −4.9 + 25i at 35° from c and 5.0 + 26i at 14° from a."]}, "run_times": {"this_property": ["r²SCAN single point with independent-particle optics (9 atoms, 540 k-points, 163 bands, k·p interpolation between the k-points): 8.7 min on 4 vCPUs (Intel Xeon)."]}}